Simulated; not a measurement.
{"formula": "ZrOSe", "space_group": "P4/nmm", "property": "orbital make-up of the electronic states", "method": {"name": "r²SCAN, with Löwdin's projections of the states", "program": "our DFT code", "known_error": "In our tests on 61 crystals, our DFT code and VASP agreed within 0.05 eV on a centre and 1 point on a share nine times in ten, but another choice of orbitals often changes a share by 10 to 60% of itself, and typically moves a centre by 0.1 eV, or by 0.3 for an early metal's d and 0.7 for a metal's p."}, "notes": ["Our DFT code projects the states on free atoms' orbitals, made orthogonal by Löwdin's method, and our own script averages over energy, so counts and shares are approximate.", "A shell's centre is the mean energy of the middle 80% of its filled states, over all its element's atoms, and its marks are the means around their 10% and 90% points. Its count includes its share of the bonds, so a formally empty shell has one too.", "What a shell has below the lowest energy that is counted, as in the 2s bands of N, O and F, is left out, so its count can be short.", "Energies are from the valence-band top, and states are counted down to −12 eV. A shell may have gaps between its marks, so its centre is a mean and needn't be a level. Weight in a distant band can pull a mark far out, and the centre too.", "The shares of the highest filled and the lowest empty state are means over any states that are degenerate with them. Those within 0.3 eV can differ, since a flatter band nearby can outweigh that state.", "The rest of the states lies in shells that aren't named, such as most elements' outer s, or in no orbital, as between the atoms. Most metals' empty p shells aren't projected on, so their neighbours' counts and shares take in part of that weight.", "These states are calculated without spin–orbit coupling, which would split Se 4p."], "caution": "The crystal's structure or ground state is in some doubt; see the notes after the results.", "structure": {"origin_choice": 2, "cell": {"a": 3.673, "c": 6.682}, "sites": [["Zr", "2c", 0.25, 0.25, 0.1837], ["O", "2a", 0.75, 0.25, 0], ["Se", "2c", 0.25, 0.25, 0.6311]], "relaxed_in": "r²SCAN", "starting_structure": "a calculated one from the Alexandria database"}, "values": {"filled_shells": {"Zr 4d": {"electrons_per_atom": 2.0, "centre_eV": -4.07, "lower_mark_eV": -6.5, "upper_mark_eV": -1.1}, "O 2p": {"electrons_per_atom": 4.9, "centre_eV": -4.96, "lower_mark_eV": -6.6, "upper_mark_eV": -2.7}, "Se 4p": {"electrons_per_atom": 4.5, "centre_eV": -2.85, "lower_mark_eV": -5.6, "upper_mark_eV": -0.9}}, "shares_within_0.3_eV_of_the_valence_band_top_percent": {"Se 4p": 75, "O 2p": 11, "Zr 4d": 10, "the rest": 3}, "shares_within_0.3_eV_of_the_conduction_band_bottom_percent": {"Zr 4d": 79, "Se 4p": 1, "the rest": 19}, "shares_of_the_highest_filled_state_percent": {"Se 4p": 79, "O 2p": 12, "Zr 4d": 7, "the rest": 2}, "shares_of_the_lowest_empty_state_percent": {"Zr 4d": 80, "the rest": 20}}, "ground_state": {"method": "r²SCAN", "program": "our DFT code", "energy_above_hull_meV_per_atom": 58, "magnetic_order": "none"}, "notes_on_the_results": {"notes": ["The remaining notes are on the crystal's structure and ground state.", "Another structure of this formula, one from the Materials Project in space group P2_13, lies 25 meV per atom below the crystal.", "At its size, the gap in r²SCAN is typically 20 to 40% too narrow, by our tests, and can be under half the real one."]}, "run_times": {"this_property": ["Our DFT code, r²SCAN single point with density of states (6 atoms, 196 k-points, 2,025-point k-mesh for the density of states): 13 s on 4 vCPUs (AMD EPYC)."]}}